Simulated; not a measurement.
{"formula": "Co2F5", "space_group": "Cc", "property": "electric field gradients and quadrupole couplings", "method": {"name": "r²SCAN+U (U = 2.3 eV on Co)", "program": "dft", "known_error": "In our tests on 74 crystals, none a known magnet or with a U, 83 quadrupole couplings lay typically 10% from the measured ones, but small ones can be far off, and in four salts with nearly degenerate d orbitals Fe's Mössbauer splittings were mostly 1.6 to 3 times too large."}, "notes": ["The gradients are for atoms at rest. Vzz is the tensor's principal value of largest size. A coupling is the size of eQVzz/h, for the isotope's tabulated quadrupole moment Q (Stone, IAEA, INDC(NDS)-0833, 2021). A site's number counts its element's sites in the structure's order.", "The gradients are those of the magnetic state, whose order, uneven filling of the orbitals or slight distortion can give a site a gradient or an asymmetry that the structure's symmetry forbids. Where it makes a site's atoms differ, the largest is given. An NQR line leaves out the hyperfine field of that order, which would split it.", "The remaining notes are on the crystal's structure and ground state.", "In our tests on five chlorides and bromides, the gap in r²SCAN with a U was up to 1.5 eV too narrow. We have tested no fluoride, whose gap may be several eV too narrow.", "r²SCAN+U can choose the wrong magnetic order, or give one to a crystal that really has none.", "With a U, an order of the d orbitals can distort a crystal far more than it really does."], "caution": "The crystal's structure or ground state is in some doubt; see the notes after the results.", "values": {"sites": {"Co1": {"Vzz_1e21_V_per_m2": 8.68, "asymmetry": 0.48, "Vzz_axis": "at 70° to its shortest bond (to F)", "isotope": "59Co", "quadrupole_coupling_size_MHz": 88.1, "highest_NQR_line_MHz": 18.4}, "Co2": {"Vzz_1e21_V_per_m2": 13.9, "asymmetry": 0.52, "Vzz_axis": "towards a neighbouring F", "isotope": "59Co", "quadrupole_coupling_size_MHz": 141, "highest_NQR_line_MHz": 29.4}, "F1": {"Vzz_1e21_V_per_m2": 7.27, "asymmetry": 0.69}, "F2": {"Vzz_1e21_V_per_m2": 10.7, "asymmetry": 0.3}, "F3": {"Vzz_1e21_V_per_m2": 7.71, "asymmetry": 0.7}, "F4": {"Vzz_1e21_V_per_m2": -9.69, "asymmetry": 0.62}, "F5": {"Vzz_1e21_V_per_m2": -8.83, "asymmetry": 0.65}}}, "structure": {"cell": {"a": 4.821, "b": 9.83, "c": 7.295, "beta": 109.26}, "sites": [["Co", "4a", 0, 0.0231, 0], ["Co", "4a", 0.1394, 0.2735, 0.7813], ["F", "4a", 0.1175, 0.4146, 0.9377], ["F", "4a", 0.2308, 0.1314, 0.6499], ["F", "4a", 0.3311, 0.3265, 0.325], ["F", "4a", 0.3661, 0.1584, 0.0325], ["F", "4a", 0.4572, 0.3987, 0.7482]], "relaxed_in": "r²SCAN+U (U = 2.3 eV on Co)", "starting_structure": "a calculated one from the Open Quantum Materials Database"}, "ground_state": {"method": "r²SCAN+U", "program": "dft", "energy_above_hull_meV_per_atom": 65, "magnetic_order": "antiferromagnetic"}, "notes_on_the_results": {"notes": ["By Löwdin's projections, Co1's d orbitals hold 7.16 electrons, and dxy + dx²−y² − (dxz + dyz)/2 − dz² is +0.23, with z along the axis of Vzz; Co2's d orbitals hold 6.73 electrons, and dxy + dx²−y² − (dxz + dyz)/2 − dz² is +0.71, with z along the axis of Vzz. These counts move charge from anions to cations, so they compare only between sites with like neighbours, and to about 0.03 electron. A positive imbalance makes Vzz more positive, but uneven p orbitals, which aren't counted, often outweigh it.", "The remaining notes are on the crystal's structure and ground state.", "The crystal's relaxation began in space group Fdd2 with 14 atoms in the primitive cell, and didn't keep that symmetry.", "Against the structure on which the magnetic orders were first compared, the lowest one's relaxation shifts atoms by up to 0.10 Å.", "The electrons with a U may settle in several states, and this is the lowest that a search found in this cell."]}, "run_times": {"this_property": ["r²SCAN+U single point with electric field gradients (28 atoms, 324 k-points, spin-polarised): 7.0 min on 16 vCPUs (AMD EPYC).", "r²SCAN+U single point (28 atoms, 324 k-points, spin-polarised): 7.9 min on 16 vCPUs (AMD EPYC).", "Together these used 4.0 vCPU-hours."]}}